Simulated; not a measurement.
{"formula": "La2Ni4BiSb3", "space_group": "P-4m2", "property": "optical response and colour of a metal", "method": {"name": "r²SCAN", "program": "dft", "known_error": "In our tests on 21 metals, its reflectance near 633 nm missed the measured one by 4 percentage points in the median, but by 19 to 28 in copper, TiN and AuAl₂, and in an earlier test by 38 in VN."}, "notes": ["The spectrum is that of independent particles, without local fields or spin–orbit coupling. The free electrons' damping isn't calculated, but taken as 0.1 eV. The transitions between bands are smeared by 0.1 eV, and their lifetimes, which would smooth peaks and dips, are left out.", "A reflectance is a flat surface's at normal incidence, and the colour is that of its mirror reflection in daylight. They and ε are means over polarisations. The film is free-standing and has that mean ε, and the sunlight is AM1.5G. The sphere is far smaller than the wavelength, and a value for a range is a mean over photon energy. The dip is the lowest clear local minimum from 390 to 750 nm, and its place is only rough.", "r²SCAN misplaces the f levels of La, so the transitions from or to them are unreliable.", "The lowest plasmon is taken as the first energy at which ε₁ rises through zero with an ε₂ under 2, or under 5 if that zero is sharp. The strongest peak of energy loss can lie far higher. Over 8 eV ε₁ often grazes zero, so the plasmon can be many eV wide, and another zero could have counted. Its energy hasn't been tested against measurement."], "values": {"unscreened_plasma_energy_of_free_electrons_eV": 3.51, "least_unscreened_plasma_energy_over_polarisations_eV": 2.95, "polarisation_of_plasmon_and_onset": "across c", "lowest_plasmon_eV": 14.55, "interband_onset_eV": null, "reflectance_percent": {"450 nm": 41, "550 nm": 48, "633 nm": 50, "650 nm": 50}, "permittivity_at_633_nm": {"ε1": 1.9, "ε2": 16}, "dip_in_reflectance": {"wavelength_nm": 410, "reflectance_percent": 40}, "interband_ε2": {"0.5 eV": 70, "0.75 eV": 37, "1 eV": 26, "1.25 eV": 18, "1.5 eV": 16, "2 eV": 16, "3 eV": 11, "5 eV": 11}, "colour_CIELAB": {"L*": 75, "a*": 0, "b*": 7, "C*": 7}, "sunlight_absorbed_by_an_opaque_piece_percent": 47, "daylight_through_a_10_nm_film_percent": 30, "width_of_hyperbolic_range_eV": 0.0, "absorption_of_a_small_sphere_in_water_um2_per_um3": {"400 to 700 nm": 17, "700 to 1350 nm": 7.2}, "mean_interband_ε2_from_800_to_2500_nm": 30}, "structure": {"cell": {"a": 4.535, "c": 10.071}, "sites": [["La", "2g", 0, 0.5, 0.2325], ["Ni", "1a", 0, 0, 0], ["Ni", "1b", 0.5, 0.5, 0], ["Ni", "2g", 0, 0.5, 0.6269], ["Bi", "1c", 0.5, 0.5, 0.5], ["Sb", "1d", 0, 0, 0.5], ["Sb", "2g", 0, 0.5, 0.8764]], "relaxed_in": "r²SCAN", "starting_structure": "a calculated one from the Alexandria database"}, "ground_state": {"method": "r²SCAN", "program": "dft", "energy_above_hull_meV_per_atom": 21, "magnetic_order": "none"}, "notes_on_the_results": {"notes": ["The free electrons' plasma energy is 3.51 eV (3.8 across c and 3.0 along c). The plasmon is given for light polarised across c, where the crystal conducts best. That polarisation's ε₁ first rises through zero at 2.41 eV, but with an ε₂ of 12 that is too damped to count as a plasmon. The lowest zero that is sharp, or has little loss, is the plasmon at 14.55 eV.", "Up to 8 eV, the mean ε₂ of the transitions between bands has local peaks of 15 at 3.4 eV and 12 at 5.1 eV. For light polarised across c, the ε₂ of the transitions between bands is already over 1 at 0.3 eV, the lowest energy that is looked at, so no onset is given. A clear window, in which it stays under 1 just above the plasmon, is looked for only where the plasmon lies under 5 eV.", "At 633 nm, by axis, ε is −0.99 + 17i across c and 7.8 + 16i along c. Depending on the polarisation, it reflects 52% across c and 45% along c, a contrast of 7 points.", "Between 0.5 and 5 eV, a small sphere of it in water absorbs with its most prominent peak at 4.36 eV, where its cross-section for each volume is 49 μm² per μm³ and ε is −1.4 + 8.4i for the polarisation that absorbs most. The sphere's plasmon needs ε₁ near −3.5 and a small ε₂.", "From 1.31 eV to 2.41 eV, ε₁ is negative for one polarisation and positive for another, and that is the widest of several such stretches. But to count as hyperbolic it has to be larger in size than ε₂ in both, and no such range is 0.05 eV wide. Within that stretch it comes nearest at 1.36 eV, where ε is −3.7 + 21i across c and 1.9 + 11i along c."]}, "run_times": {"this_property": ["r²SCAN single point with independent-particle optics (10 atoms, 294 k-points, 147-point k-mesh for the optics, 182 bands, k·p interpolation between the k-points): 4.0 min on 4 vCPUs (Intel Xeon)."]}}